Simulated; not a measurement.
{"formula": "Sr4Hf3O10", "space_group": "I4/mmm", "property": "vacancy", "of": {"defect": "Hf vacancy", "charge": 0}, "method": {"name": "r²SCAN supercell, relaxed in a fixed cell", "program": "dft", "known_error": "In 25 pure metals the vacancy's energy was 0.3 eV from the measured one on average and up to 1.1 eV off, and five vacancies other than O's in compounds with a gap were 0.2 to 1.1 eV too low; no alloy or metallic compound was checked, and of magnetic compounds only two oxides, whose O vacancies were 0.3 and 0.9 eV too high."}, "notes": ["Those differ slightly, which adds to the error of any difference between the runs, and can by itself fail a check.", "Only the neutral defect was calculated, though in a crystal with a gap a charged one may cost less.", "An element's sites are numbered in the order in which the structure lists them.", "The values leave out spin–orbit coupling.", "The remaining notes are on the crystal's structure and ground state.", "The gap in r²SCAN is typically 20 to 30% too narrow, by our tests."], "caution": "The crystal's structure or ground state is in some doubt; see the notes after the results.", "structure": {"cell": {"a": 4.112, "c": 29.121}, "sites": [["Sr", "4e", 0, 0, 0.2957], ["Sr", "4e", 0, 0, 0.4303], ["Hf", "2a", 0, 0, 0], ["Hf", "4e", 0, 0, 0.1424], ["O", "4c", 0, 0.5, 0], ["O", "4e", 0, 0, 0.0708], ["O", "4e", 0, 0, 0.2132], ["O", "8g", 0, 0.5, 0.1409]], "relaxed_in": "r²SCAN", "starting_structure": "a calculated one from the Materials Cloud three-dimensional crystals database, as copied in the data set Massive Atomic Diversity"}, "values": {"formation_energy_with_its_atom_put_in_its_element_eV": null, "element_as": null, "change_of_net_moment_muB": null}, "ground_state": {"method": "r²SCAN", "program": "dft", "energy_above_hull_meV_per_atom": 30, "magnetic_order": "none"}, "notes_on_the_results": {"notes": ["Its energy isn't settled. The crystal itself has a lower form, into which the defect lets it relax. With the atom put back, the supercell of 136 atoms relaxes to 24 meV per atom under the crystal, or 3.21 eV in all. There O has moved furthest, by 0.39 Å, and to within 0.1 Å the space group is Pc. In a supercell of 136 atoms that repeats every 11.6 Å, the calculation gave 16.34 eV for the vacancy on Hf2, against hcp Hf (space group P6_3/mmc). The vacancy is set against the supercell relaxed without it, which lies 3.21 eV under the undistorted crystal. A lone vacancy's energy in this crystal may be very different, so nothing here counts as a value. A learned potential (PET-OMat) finds the crystal itself ready to distort, as DFT does, so DFT started from the undistorted crystal. There was no general search for other minima, and one may be lower. Nine further starting structures for DFT had a new bond or two between the vacancy's anions. One of those gave the lowest form. Its lead over the other forms may include the crystal's own gain.", "The remaining notes are on the crystal's structure and ground state.", "Another structure of this formula, one from the Materials Project in space group Cmce, lies 20 meV per atom below the crystal."]}, "run_times": {"this_property": ["The learned potential PET-OMat, relaxations of a supercell with a vacancy (135 atoms, 2 defect positions): 2.2 min on 16 vCPUs (Intel Xeon).", "r²SCAN relaxation in a fixed cell, 16 runs (4 k-points): from 1.7 min (135 atoms, 8 steps) to 8.9 min (135 atoms, spin-polarised, 16 steps) on 16 vCPUs (AMD EPYC), summing to 61 min.", "r²SCAN single point, 28 runs: from 75 s (135 atoms, 4 k-points, spin-polarised) to 2.6 min (136 atoms, 12 k-points) on 16 vCPUs (AMD EPYC), summing to 53 min.", "r²SCAN single point, 2 runs (17 atoms): 15 s (32 k-points) and 15 s (96 k-points) on 4 vCPUs (AMD EPYC).", "r²SCAN single point (135 atoms, 4 k-points, spin-polarised): 8.5 min on 16 vCPUs (AMD EPYC).", "Together these used 33 vCPU-hours.", "Its runs, timed or not, include those on the perfect crystal, but not any shared ones behind its element's energy."]}}